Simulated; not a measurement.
{"series": "Loss of an alkene from OtBu in M(OtBu)5, in the gas", "what_changes": "the central atom, M", "about": "These values are gathered from the members' own records, and the series may have further members that aren't given here. A pair of members is compared in the methods that have both. The methods disagree on it if two put it in opposite orders, each by more than any stated margin, and it's otherwise too close to tell if one is within that margin. Signs are counted likewise. A percentage is null where the mean size is within the margin. Agreement between methods doesn't show that they're right.", "quantities": [{"quantity": "the reaction's enthalpy at 298 K, in kJ/mol", "methods_and_checks": ["Single points, in Gaussian bases, on PBE0-D3(BJ) structures, with shared vibrational and spin–orbit terms. CCSD(T) is in a triple-zeta basis, with MP2's correction to quadruple zeta. A member may never have been made. The check that follows covers only the members that are marked as within it. On 16 measured enthalpies of reductive elimination (of H2, CH4, SiH4 or a halogen, mostly from groups 13 and 14), ωB97M-V is off by a mean of 11 kJ/mol (3.7%), and passes the marks that were set beforehand."], "members": [{"member": "Nb(OtBu)5", "ωB97M-V": 62.9, "PBE0-D3(BJ)": 65.0, "r²SCAN-D4": 58.1, "ωB97M(2)": 62.7}, {"member": "Ta(OtBu)5", "ωB97M-V": 67.0, "PBE0-D3(BJ)": 67.6, "r²SCAN-D4": 60.8, "ωB97M(2)": 67.0}, {"member": "Mo(OtBu)5", "ωB97M-V": 55.5, "PBE0-D3(BJ)": 57.2, "r²SCAN-D4": 52.8, "ωB97M(2)": 57.8}, {"member": "W(OtBu)5", "note": "Without the double hybrid the functionals' values of the barrier still span 56 kJ/mol, and no CCSD(T) decides between them. Its own record has more doubts.", "ωB97M-V": 52.6, "PBE0-D3(BJ)": 54.5, "r²SCAN-D4": 47.3, "ωB97M(2)": 53.5}], "agreement": {"margin": 4.0, "all methods": {"on_each_member's_sign": {"agree": 4, "disagree": 0}, "on_each_pair's_order": {"agree": 4, "disagree": 0, "too_close_to_tell": 2}}, "PBE0-D3(BJ) against ωB97M-V": {"on_each_member's_sign": {"agree": 4, "disagree": 0}, "on_each_pair's_order": {"agree": 4, "disagree": 0, "too_close_to_tell": 2}, "mean_difference": 1.57, "mean_absolute_difference_as_percent_of_the_mean_size": 2.6, "mean_absolute_difference_in_changes_between_members_as_percent_of_their_mean_size": 9.3}, "r²SCAN-D4 against ωB97M-V": {"on_each_member's_sign": {"agree": 4, "disagree": 0}, "on_each_pair's_order": {"agree": 4, "disagree": 0, "too_close_to_tell": 2}, "mean_difference": -4.75, "mean_absolute_difference_as_percent_of_the_mean_size": 8.0, "mean_absolute_difference_in_changes_between_members_as_percent_of_their_mean_size": 21.7}, "ωB97M(2) against ωB97M-V": {"on_each_member's_sign": {"agree": 4, "disagree": 0}, "on_each_pair's_order": {"agree": 5, "disagree": 0, "too_close_to_tell": 1}, "mean_difference": 0.75, "mean_absolute_difference_as_percent_of_the_mean_size": 1.4, "mean_absolute_difference_in_changes_between_members_as_percent_of_their_mean_size": 16.6}}}, {"quantity": "the saddle point's enthalpy over the separate reactants at 298 K, in kJ/mol", "methods_and_checks": ["Single points, in Gaussian bases, on PBE0-D3(BJ) structures, with shared vibrational and spin–orbit terms. CCSD(T) is in a triple-zeta basis, with MP2's correction to quadruple zeta. A member may never have been made. The check that follows covers only the members that are marked as within it. A check on 9 measured activation energies (of β-hydride elimination from alkyls of B, Al and Ga, and of the decay of SiH4, Si2H6 and GeH4) missed its marks, as only 5 gave a saddle in PBE0. With ωB97M-V added for such saddles, 9 of the same cases give one, and ωB97M-V is off by a mean of 10 kJ/mol (6.3%), and most on Si2H6, whose saddle lies under its products. Its changes between like molecules are 83% off, and too few are clear for a verdict."], "members": [{"member": "Nb(OtBu)5", "note": "PBE0-D3(BJ) gave no saddle here that could be followed down to both sides, so for this barrier the structures and vibrations of the saddle and the reactants are ωB97M-V's.", "ωB97M-V": 197.3, "PBE0-D3(BJ)": 200.2, "r²SCAN-D4": 185.0, "ωB97M(2)": 200.5}, {"member": "Ta(OtBu)5", "note": "PBE0-D3(BJ) gave no saddle here that could be followed down to both sides, so for this barrier the structures and vibrations of the saddle and the reactants are ωB97M-V's.", "ωB97M-V": 199.8, "PBE0-D3(BJ)": 198.9, "r²SCAN-D4": 181.6, "ωB97M(2)": 200.3}, {"member": "W(OtBu)5", "note": "PBE0-D3(BJ) gave no saddle here that could be followed down to both sides, so for this barrier the structures and vibrations of the saddle and the reactants are ωB97M-V's. Without the double hybrid the functionals' values of the barrier still span 56 kJ/mol, and no CCSD(T) decides between them. The DFT code warned of the saddle in r²SCAN-D4 (changed spin), so that method's value is less sure.", "ωB97M-V": 164.9, "PBE0-D3(BJ)": 151.6, "r²SCAN-D4": 108.9, "ωB97M(2)": 168.1}], "agreement": {"margin": 4.0, "all methods": {"on_each_member's_sign": {"agree": 3, "disagree": 0}, "on_each_pair's_order": {"agree": 2, "disagree": 0, "too_close_to_tell": 1}}, "PBE0-D3(BJ) against ωB97M-V": {"on_each_member's_sign": {"agree": 3, "disagree": 0}, "on_each_pair's_order": {"agree": 2, "disagree": 0, "too_close_to_tell": 1}, "mean_difference": -3.77, "mean_absolute_difference_as_percent_of_the_mean_size": 3.0, "mean_absolute_difference_in_changes_between_members_as_percent_of_their_mean_size": 46.4}, "r²SCAN-D4 against ωB97M-V": {"on_each_member's_sign": {"agree": 3, "disagree": 0}, "on_each_pair's_order": {"agree": 2, "disagree": 0, "too_close_to_tell": 1}, "mean_difference": -28.8, "mean_absolute_difference_as_percent_of_the_mean_size": 15.4, "mean_absolute_difference_in_changes_between_members_as_percent_of_their_mean_size": 125.2}, "ωB97M(2) against ωB97M-V": {"on_each_member's_sign": {"agree": 3, "disagree": 0}, "on_each_pair's_order": {"agree": 2, "disagree": 0, "too_close_to_tell": 1}, "mean_difference": 2.3, "mean_absolute_difference_as_percent_of_the_mean_size": 1.2, "mean_absolute_difference_in_changes_between_members_as_percent_of_their_mean_size": 7.7}}}]}